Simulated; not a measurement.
{"formula": "AlH3", "space_group": "Cmcm", "property": "electronic permittivity and Born charges", "method": {"name": "HSE06 perturbation theory, with the ions held, on the structure from r²SCAN", "program": "dft", "known_error": "In our tests of HSE06 on 19 crystals without moments, the electronic permittivity was typically 2% from the measured one, and at worst 35% too low."}, "notes": ["The indices and the reflectance, at normal incidence, hold well below the gap and above the vibrations, and the polarisability is by Clausius and Mossotti's relation. A single permittivity is a mean over directions, and the single index and the reflectance follow from the mean electronic permittivity. The principal indices are listed lowest first, and the birefringence is their spread.", "Tensors have x along a and y in the plane of a and b, and a Born tensor is that of the atom at its site's listed position, with a row for each direction of the field. An element's sites are numbered in the structure's order.", "The structure's stability wasn't tested in HSE06.", "The remaining notes are on the crystal's structure and ground state.", "The gap in r²SCAN is typically 20 to 30% too narrow, by our tests."], "caution": "Some of these results are doubtful; see the notes after them.", "structure": {"cell": {"a": 6.475, "b": 11.053, "c": 6.55}, "sites": [["Al", "4a", 0, 0, 0], ["Al", "8d", 0.25, 0.25, 0], ["H", "4c", 0, 0.0436, 0.25], ["H", "8f", 0, 0.2858, 0.0554], ["H", "8g", 0.2064, 0.7143, 0.25], ["H", "16h", 0.1907, 0.1024, 0.5499]], "relaxed_in": "r²SCAN", "starting_structure": "a calculated one from the Materials Project"}, "values": {"electronic_permittivity": 3.56, "refractive_index": 1.89, "principal_refractive_indices": [1.875, 1.881, 1.901], "birefringence": 0.026, "reflectance_below_the_gap": 0.094, "electronic_polarisability_Å3_per_formula_unit": 4.29, "electronic_permittivity_tensor": [[3.54, 0, 0], [0, 3.51, 0], [0, 0, 3.61]], "born_charges_e": [{"site": "Al1", "mean": 2.63, "tensor": [[2.17, 0, 0], [0, 3.03, -0.39], [0, 0.37, 2.7]]}, {"site": "Al2", "mean": 2.65, "tensor": [[2.86, 0.48, -0.16], [0.43, 2.38, 0.21], [0.22, -0.32, 2.72]]}, {"site": "H1", "mean": -0.9, "tensor": [[-0.5, 0, 0], [0, -0.73, 0], [0, 0, -1.49]]}, {"site": "H2", "mean": -0.89, "tensor": [[-1.5, 0, 0], [0, -0.55, -0.04], [0, 0.03, -0.62]]}, {"site": "H3", "mean": -0.89, "tensor": [[-0.64, 0.08, 0], [0.07, -0.55, 0], [0, 0, -1.48]]}, {"site": "H4", "mean": -0.87, "tensor": [[-0.78, -0.4, -0.02], [-0.41, -1.22, -0.01], [0, 0.01, -0.61]]}]}, "ground_state": {"method": "r²SCAN", "program": "dft", "energy_above_hull_meV_per_atom": 0, "magnetic_order": "none"}, "notes_on_the_results": {"notes": ["Those differ slightly, which adds to the error of any difference between the runs, and can by itself fail a check.", "The field's k-mesh was a little too coarse. So HSE06's response is corrected by two thirds of the change that r²SCAN shows from that mesh to a converged one, since HSE06's electronic permittivity changed by about that share in our tests. Uncorrected, the mean electronic permittivity is 3.52."]}, "run_times": {"this_property": ["HSE06 single point (24 atoms, 16 k-points): 10 s on 16 vCPUs (Intel Xeon).", "HSE06 DFPT permittivity and Born charges with their ground state (24 atoms, 16 k-points): 2.2 min on 16 vCPUs (Intel Xeon).", "r²SCAN DFPT permittivity and Born charges with their ground state (24 atoms, 16 k-points): 15 s on 16 vCPUs (Intel Xeon).", "r²SCAN DFPT permittivity and Born charges with their ground state (24 atoms, 36 k-points, further k-points of its own for the field's response): 9 s on 16 vCPUs (AMD EPYC).", "Together these used 44 vCPU-minutes."]}}